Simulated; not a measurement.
{"formula": "WRh2Pt", "space_group": "Amm2", "property": "electric field gradients and quadrupole couplings", "method": {"name": "r²SCAN", "program": "dft", "known_error": "These runs use's own PAW data, which differ from the ground state's."}, "notes": ["The gradients are for atoms at rest. Vzz is the tensor's principal value of largest size. A site's number counts its element's sites in the structure's order.", "Spin–orbit coupling is left out, which can move the gradients at and beside W and Pt. In our tests it moved some heavy elements' by next to nothing, and Bi's in Bi₂Se₃ by over half."], "values": {"sites": {"W1": {"Vzz_1e21_V_per_m2": -6.81, "asymmetry": 0.24}, "W2": {"Vzz_1e21_V_per_m2": -7.3, "asymmetry": 0.18}, "Rh1": {"Vzz_1e21_V_per_m2": 1.73, "asymmetry": 0.01}, "Rh2": {"Vzz_1e21_V_per_m2": -1.42, "asymmetry": 0.25}, "Rh3": {"Vzz_1e21_V_per_m2": 1.93, "asymmetry": 0.15}, "Pt": {"Vzz_1e21_V_per_m2": -4.65, "asymmetry": 0.62, "Vzz_axis": "along a"}}}, "structure": {"cell": {"a": 4.397, "b": 5.491, "c": 9.573}, "sites": [["W", "2a", 0, 0, 0], ["W", "2b", 0.5, 0, 0.3399], ["Rh", "2a", 0, 0, 0.5013], ["Rh", "2b", 0.5, 0, 0.8389], ["Rh", "4d", 0, 0.2492, 0.2574], ["Pt", "4e", 0.5, 0.2475, 0.0892]], "relaxed_in": "r²SCAN", "starting_structure": "a calculated one from the Open Quantum Materials Database"}, "ground_state": {"method": "r²SCAN", "program": "dft", "energy_above_hull_meV_per_atom": 24, "magnetic_order": "none"}, "notes_on_the_results": {"notes": ["By Löwdin's projections in the DFT code, Pt's d orbitals hold 8.84 electrons, and dxy + dx²−y² − (dxz + dyz)/2 − dz² is +0.03, with z along the axis of Vzz. These counts move charge from anions to cations, so they compare only between sites with like neighbours, and to about 0.03 electron. A positive imbalance makes Vzz more positive, but uneven p orbitals, which aren't counted, often outweigh it.", "The gradient at Pt is what is left of large parts that cancel.", "At W1, W2, Rh1, Rh2 and Rh3, a coarser mesh of k-points may change the gradient by up to a quarter, or by 0.04 × 10²¹ V/m² where it is small.", "We haven't compared a gradient at W1, W2 and Pt with measurement, so the known error doesn't cover it."]}, "run_times": {"this_property": ["r²SCAN single point with electric field gradients (8 atoms, 3,510 k-points): 3.4 min on 4 vCPUs (Intel Xeon).", "r²SCAN single point with electric field gradients on a coarser k-mesh as a check (8 atoms, 1,728 k-points): 1.8 min on 4 vCPUs (Intel Xeon).", "r²SCAN single point (8 atoms, 768 k-points): 55 s on 4 vCPUs (AMD EPYC).", "Together these used 24 vCPU-minutes."]}}